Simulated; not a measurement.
{"formula": "Bi2Te2O5(TeO3)2", "space_group": "P2_1/c", "property": "point defect", "of": {"defect": "F on O's site", "site": ["O", "4e", 0.0637, 0.6466, 0.3444]}, "method": {"name": "HSE06 supercell at one k-point, with the atoms held where r²SCAN left them after a search in PBEsol, and corrected for its size", "program": "VASP 6.6.1, with our DFT code for the band gap and the permittivities, and pydefect 0.10.1 for the correction", "known_error": "Twenty donors' levels were 0.13 eV from measured ones on average, but the eight deeper than 0.1 eV were 0.3 off and the worst 1.2."}, "notes": ["Only the nearest neighbours are listed, so longer bonds may be left out.", "In such a compound of Bi, HSE06's gap may be too wide as well as too narrow, and the levels' depths err with it.", "The remaining notes are on the crystal's structure and ground state.", "Without spin–orbit coupling, the gap in r²SCAN of a compound of Pb, Bi or Po can be far wider than the real one, as it is in PbTe and Bi₂Te₃.", "With spin–orbit coupling a gap in r²SCAN is usually too narrow, so it needn't be nearer the real one than the gap without."], "caution": "The crystal's structure or ground state is in some doubt; see the notes after the results.", "structure": {"cell": {"a": 7.019, "b": 8.015, "c": 19.64, "beta": 105.76}, "sites": [["Bi", "4e", 0.143, 0.1183, 0.0778], ["Bi", "4e", 0.347, 0.6106, 0.915], ["Te", "4e", 0.0351, 0.1643, 0.2542], ["Te", "4e", 0.1827, 0.6431, 0.0722], ["Te", "4e", 0.3395, 0.1197, 0.926], ["Te", "4e", 0.4874, 0.0846, 0.7424], ["O", "4e", 0.0571, 0.6762, 0.9702], ["O", "4e", 0.0637, 0.6466, 0.3444], ["O", "4e", 0.0991, 0.0717, 0.958], ["O", "4e", 0.2062, 0.5226, 0.7666], ["O", "4e", 0.2077, 0.154, 0.7493], ["O", "4e", 0.2439, 0.169, 0.3925], ["O", "4e", 0.321, 0.6544, 0.5836], ["O", "4e", 0.3673, 0.519, 0.0373], ["O", "4e", 0.3856, 0.6033, 0.1885], ["O", "4e", 0.4616, 0.1724, 0.0218], ["O", "4e", 0.4765, 0.224, 0.6649]], "relaxed_in": "r²SCAN", "starting_structure": "a measured one from the Crystallography Open Database"}, "values": {"host_band_gap_eV": 4.07, "stable_charges": [1, -1], "transition_levels": [{"charges": "+1/-1", "above_valence_band_eV": 2.75, "below_conduction_band_eV": 1.31}]}, "ground_state": {"method": "r²SCAN", "program": "our DFT code", "energy_above_hull_meV_per_atom": 0, "magnetic_order": "none"}, "notes_on_the_results": {"notes": ["Charges from +1 to −1 were calculated, in a supercell of 136 atoms whose images lie 10.7 Å apart. There, at one mean-value k-point, away from Γ, VASP relaxed ten defect structures with PBEsol, and then, with r²SCAN, the best at each charge that the defect held. A relaxation stops, often at its first step in the second functional, once it is predicted to gain under 4 meV more in the first or 8 meV in the second, and that gain is counted. One that runs out of steps may have up to 50 meV left. The size correction (after Kumagai and Oba) uses a static permittivity of 25 to 30 by axis. Of three sites it is on the one that is lowest at a charge of +1, by 0.08 and 0.42 eV in PBEsol. Its other charges were started only there, and on another site its levels may differ. Of the eleven sites that O has, only three were calculated.", "VASP then ran HSE06 on four of the defect's structures and on the perfect cell, with the atoms held. Those are the states that were stable in r²SCAN or might become so, and the hybrid hasn't tested any other charge. The valence-band top is the perfect cell's highest level, moved by r²SCAN's step from its k-point to the true top, and the gap of 4.1 eV is HSE06's by our DFT code. These values leave out spin–orbit coupling, which narrows the ground state's gap by 0.27 eV.", "As the Fermi level rises through the gap, the defect's charge goes from +1 to −1. (+1/−1) lies 2.75 eV above the valence-band top and 1.31 eV below the conduction-band bottom. It takes more than one electron at once (negative U), and there the charge 0 lies 0.77 eV higher.", "Counting from the valence-band top, the study from r²SCAN's energies, in the same gap, has (+1/−1) at 2.70 eV.", "At a charge of +1, it has 1 Te at 2.08 Å, where O had 1 Te at 1.88 Å and 1 Bi at 2.39 Å (of which 1 Bi is now 2.65 Å away). At a charge of −1, it has 1 Bi at 2.28 Å, 1 Te at 2.34 Å and 1 O at 2.78 Å, where O had 1 Te at 1.88 Å, 1 Bi at 2.39 Å and 1 O at 2.86 Å (of which 1 Bi is now 2.90 Å away), and lies 0.8 Å off the site.", "The remaining notes are on the crystal's structure and ground state.", "The ground state's band edges weren't searched for again with spin–orbit coupling, so its gap with that may be too wide."]}, "run_times": {"this_property": ["Our DFT code, r²SCAN single point (68 atoms, 12 k-points): 15 s on 16 vCPUs (AMD EPYC).", "Our DFT code, HSE06 single point with band energies (68 atoms, 4 k-points, bands at 3 k-points): 6.6 min on 32 vCPUs (AMD EPYC).", "Our DFT code, r²SCAN single point with band energies (68 atoms, 24 k-points, bands at 4 k-points): 29 s on 16 vCPUs (AMD EPYC).", "Our DFT code, r²SCAN DFPT Γ-point phonons, permittivity and Born charges with their ground state (68 atoms, 12 k-points, further k-points of its own for the field's response): 11 min on 16 vCPUs (AMD EPYC).", "Our DFT code, r²SCAN DFPT Γ-point phonons with their ground state (68 atoms, 40 k-points): 42 min on 16 vCPUs (AMD EPYC).", "pydefect, finite-size charge corrections, 15 runs: 2 to 7 s each on 4 vCPUs, summing to 55 s.", "Its runs, timed or not, include those on the perfect crystal, and the semilocal search for the defect's structures."]}}